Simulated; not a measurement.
{"formula": "Cd2SiAs4", "space_group": "Pnma", "property": "point defect", "of": {"defect": "Sn on As's site", "site": ["As", "4c", 0.1099, 0.25, 0.4264]}, "method": {"name": "r²SCAN supercell at one k-point, searched from several starting structures in PBEsol, corrected for its size, and set against HSE06's band edges", "program": "VASP 6.6.1, with our DFT code for the band edges and the permittivity, and pydefect 0.10.1 for the correction", "known_error": "Twenty-four acceptors' levels were 0.26 eV from measured ones on average, and mostly too deep; formation energies were 0.5 eV off for Schottky and Frenkel pairs, nearly all in halides, and a like calculation of neutral oxygen vacancies was 0.8 eV off."}, "notes": ["Only the nearest neighbours are listed, so longer bonds may be left out."], "structure": {"cell": {"a": 7.279, "b": 7.362, "c": 12.652}, "sites": [["Cd", "8d", 0.0986, 0.0158, 0.13], ["Si", "4c", 0.4187, 0.25, 0.9195], ["As", "4c", 0.1049, 0.25, 0.9625], ["As", "4c", 0.1099, 0.25, 0.4264], ["As", "8d", 0.0389, -0.005, 0.673]], "relaxed_in": "r²SCAN", "starting_structure": "a guess, made by putting other elements into another crystal's structure, and relaxing or resizing it with learned potentials"}, "values": {"host_band_gap_eV": 0.77, "stable_charges": [0, -1], "transition_levels": [{"charges": "0/-1", "above_valence_band_eV": 0.02, "below_conduction_band_eV": 0.75, "kind": "shallow acceptor"}], "formation_energy_with_fermi_level_at_valence_band_top_eV": {"0": 1.06, "-1": 1.08}, "formation_energy_with_fermi_level_in_mid_gap_eV": 0.7, "growth_for_these_energies": {"favours_the_defect": "most", "chemical_potentials_from_elements_at_0_K_eV": {"Sn": -0.36, "As": -0.11}, "in_equilibrium_with": ["the phases into which the crystal would decompose, in its place", "solid CdAs₂ from the Materials Project", "solid Cd₃As₂ from the Materials Project", "solid CdSnAs₂ from the Materials Project"]}}, "ground_state": {"method": "r²SCAN", "program": "our DFT code", "energy_above_hull_meV_per_atom": 6, "magnetic_order": "none"}, "notes_on_the_results": {"notes": ["Charges from +1 to −1 were calculated, in a supercell of 56 atoms whose images lie 10.4 Å apart. There, at one mean-value k-point, away from Γ, VASP relaxed ten defect structures with PBEsol, and then, with r²SCAN, the best at each charge that the defect held. A relaxation stops, often at its first step in the second functional, once it is predicted to gain under 4 meV more in the first or 8 meV in the second, and that gain is counted. One that runs out of steps may have up to 50 meV left. The size correction (after Kumagai and Oba) uses a static permittivity of 15.3 to 17.7 by axis. Of three sites it is on the one that is lowest at a charge of −1, by 0.28 and 0.41 eV in PBEsol. Its other charges were started only there, and on another site its levels may differ.", "Aligned by the mean electrostatic potential, HSE06's valence-band top lies 0.13 eV below r²SCAN's, and its conduction-band bottom 0.14 eV above r²SCAN's, whose gap is 0.50 eV with the supercell's settings. Unless it is said below, a deep level stays put while those edges move, so its depth changes by that edge's shift.", "The level (0/−1) is shallow: no deeper state of its hole was found by a search that began in PBEsol, and a hydrogen-like model with a calculated band mass of 0.4 free-electron masses binds it by roughly 0.02 eV.", "At a charge of −1, it has 1 Si at 2.62 Å and 2 As at 2.66 Å, where As had 1 Si at 2.39 Å and 2 As at 2.45 Å, and lies 0.4 Å off the site.", "These energies put the crystal 6 meV per atom above its competing phases of other formulas, which is within the functional's error, so it is taken as level with them, which narrows the chemical potentials' range or fixes them.", "The remaining notes are on the crystal's structure and ground state.", "At its size, the gap in r²SCAN is typically 20 to 40% too narrow, by our tests, and can be under half the real one."]}, "run_times": {"this_property": ["Our DFT code, r²SCAN single point (28 atoms, 18 k-points): 19 s on 4 vCPUs (Intel Xeon).", "Our DFT code, HSE06 single point with band energies (28 atoms, 24 k-points, bands at 4 k-points): 5.4 min on 32 vCPUs (Intel Xeon).", "Our DFT code, r²SCAN single point with band energies (28 atoms, 32 k-points, bands at 4 k-points): 17 s on 16 vCPUs (Intel Xeon).", "Our DFT code, r²SCAN DFPT Γ-point phonons, permittivity and Born charges with their ground state (28 atoms, 36 k-points, 144-point k-mesh for the density and further k-points of its own for the field's response): 10 min on 16 vCPUs (Intel Xeon).", "pydefect, finite-size charge corrections, 9 runs: 2 to 3 s each on 4 vCPUs (AMD EPYC), summing to 23 s.", "Its runs, timed or not, include those on the perfect crystal, and any on an element, but not those behind its hull of competing phases."]}}